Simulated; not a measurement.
{"formula": "InAlN2", "space_group": "I-42d", "property": "piezoelectric response", "method": {"name": "r²SCAN, from the Berry phases and stresses of strained cells, the Born charges and the vibrations at Γ, at 0 K", "program": "dft", "known_error": "In our tests of r²SCAN on three crystals like wurtzite, d₃₃ was 2 to 20% from the measured one, and a soft crystal's coefficients, or those whose electrons' and atoms' parts largely cancel, can be much further off."}, "notes": ["The coefficients are the independent ones of one domain, in Voigt's notation, with x along a and y in the plane of a and b. e is for a held strain, and d for a free crystal.", "The remaining notes are on the crystal's structure and ground state.", "The gap in r²SCAN is typically 20 to 30% too narrow, by our tests."], "values": {"largest_longitudinal_e_C_per_m2": 0.7, "largest_longitudinal_d_pC_per_N": 2.7, "largest_shear_d_pC_per_N": 5.0, "size_of_hydrostatic_d_pC_per_N": 0.0, "largest_longitudinal_g_mV_m_per_N": 28.9, "largest_thickness_coupling_k2_percent": 1.5, "largest_shear_thickness_coupling_k2_percent": 3.1, "largest_clamped_film_e31f_C_per_m2": 0.63, "largest_harvesting_figure_GPa": 4.2, "e_C_per_m2": {"e14": 0.59, "e36": 0.63}, "d_pC_per_N": {"d14": 4.5, "d36": 5.0}, "elastic_constants_GPa": {"C11": 248, "C12": 139, "C13": 141, "C33": 228, "C44": 133, "C66": 125}}, "structure": {"cell": {"a": 4.707, "c": 9.184}, "sites": [["In", "4a", 0, 0, 0], ["Al", "4b", 0, 0, 0.5], ["N", "8d", 0.2985, 0.25, 0.125]], "relaxed_in": "r²SCAN", "starting_structure": "a calculated one from the Alexandria database"}, "ground_state": {"method": "r²SCAN", "program": "dft", "energy_above_hull_meV_per_atom": 35, "magnetic_order": "none"}, "notes_on_the_results": {"notes": ["The longitudinal e is largest in size along (x, y, z) = (0.58, 0.58, 0.58), at +0.70 C/m². Of that, −0.84 comes from the electrons with the atoms held, and +1.54 from the atoms' shifts.", "A plate's most nearly longitudinal thickness vibration has a coupling k² of up to 1.5%, with the plate's normal along (x, y, z) = (0.58, 0.58, 0.58). Along it, the static permittivity with the cell held is 10.2, and the stiffness against stretching is 348 GPa. A shear thickness vibration's k² is up to 3.1%, with the normal along (x, y, z) = (0.72, 0.00, 0.70). Its motion is along (x, y, z) = (0.00, 1.00, 0.00), with an e of 0.61 C/m² in size and a stiffness at zero field of 129 GPa. The static permittivity along that normal is 10.2.", "In a film that its substrate holds in the plane, the transverse coefficient e₃₁,f, which is the charge on its faces for a stretch in the plane, is up to 0.63 C/m² in size, with the film's normal along c. With that normal, e₃₁,f is −0.63 C/m² for a stretch along (x, y, z) = (0.71, −0.71, 0.00), against +0.63 for one across that. Of the −0.63, +0.77 comes from the electrons with the atoms held, and −1.40 from the atoms' shifts. The harvesting figure e₃₁,f²/ε is up to 4.2 GPa, with the normal along c, where the film's relative permittivity is 10.4.", "In size, the largest longitudinal d is 2.7 pC/N, along (x, y, z) = (0.58, 0.58, 0.58). The largest voltage coefficient g of a plate with electrodes on its faces, which is d over the free crystal's permittivity, both along its normal, is 28.9 mV m/N, along (x, y, z) = (0.58, 0.58, 0.57). The largest shear coefficient of any cut is 5.0 pC/N in size, with the field along c, and the shear in the plane normal to the field. The crystal isn't polar, so an equal pressure on all sides gives no polarisation.", "The remaining notes are on the crystal's structure and ground state.", "Another structure of this formula, one from the Materials Project in space group Pna2_1, lies 22 meV per atom below the crystal."]}, "run_times": {"this_property": ["r²SCAN DFPT Γ-point phonons, permittivity and Born charges with their ground state (8 atoms, 128 k-points, 128-point k-mesh for the density and further k-points of its own for the field's response): 21 s on 16 vCPUs (AMD EPYC).", "r²SCAN single point with Berry-phase polarisation, 5 runs (8 atoms, 7×7×7 k-mesh): 14 to 26 s each on 4 vCPUs (AMD EPYC), summing to 1.7 min.", "Together these used 12 vCPU-minutes."]}}